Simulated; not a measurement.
{"formula": "K2InI3", "space_group": "Immm", "property": "spin–orbit splittings at the band edges", "method": {"name": "r²SCAN with spin–orbit coupling", "program": "dft", "known_error": "In our tests on 11 semiconductors with no atom heavier than tellurium, r²SCAN's split-off energies were typically 5% under the measured ones (in Carrier and Wei, arXiv:cond-mat/0403409), while its gaps are usually too narrow, and its spin splittings have had only one test against measurement (Sakano et al., arXiv:1205.3005)."}, "notes": ["The bands, and so the gap, were made self-consistent with spin–orbit coupling, with no atom moved.", "The crystal has an inversion, which with time reversal keeps every level twofold, so no band's spins are split.", "Coordinates of k are in the reciprocal axes of the conventional cell.", "The remaining notes are on the crystal's structure and ground state.", "The gap of a halide in r²SCAN+rVV10 is typically 25 to 35% too narrow, by our tests."], "structure": {"cell": {"a": 4.928, "b": 6.961, "c": 14.846}, "sites": [["K", "4i", 0, 0, 0.334], ["In", "2a", 0, 0, 0], ["I", "2d", 0.5, 0, 0.5], ["I", "4j", 0.5, 0, 0.1663]], "relaxed_in": "r²SCAN+rVV10", "starting_structure": "a calculated one from the Alexandria database"}, "values": {"r²SCAN_gap_without_the_coupling_eV": 2.89, "r²SCAN_gap_with_the_coupling_eV": 2.81, "valence_top_at": "near k = (0.19, 0.5, 0.47)", "conduction_bottom_at": "zone-boundary point k = (0, 0.5, 0.5)", "valence_spin_splitting_meV": 0, "valence_spin_splitting_coefficient_α_eV_Å": 0, "conduction_spin_splitting_meV": 0, "conduction_spin_splitting_coefficient_α_eV_Å": 0}, "ground_state": {"method": "r²SCAN+rVV10", "program": "dft", "energy_above_hull_meV_per_atom": 26, "magnetic_order": "none"}, "notes_on_the_results": {"notes": ["Without the coupling, neither edge is a threefold level that lies clear of the other bands, so no split-off energy is given."]}, "run_times": {"this_property": ["r²SCAN single point, 2 runs (6 atoms): 11 s (48 k-points) and 15 s (144 k-points) on 4 vCPUs (Intel Xeon).", "r²SCAN single point with band energies, 2 runs (6 atoms, 48 k-points): 12 s (bands at 19 k-points) and 18 s (bands at 44 k-points) on 4 vCPUs (Intel Xeon).", "r²SCAN+SOC single point with band energies (6 atoms, 48 k-points, with a search for the band edges over many further k-points): 7.2 min on 16 vCPUs (Intel Xeon).", "Together these used 2.0 vCPU-hours."]}}